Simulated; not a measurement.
{"material": "amorphous Ta₀.₉Ca₀.₁O₂.₃₅ on SiGe₃", "family": "amorphous insulators on silicon, germanium and other cubic channels", "design": {"channel": "SiGe3", "host": "Ta", "guest": "Ca", "share": 0.1, "nitrogen": 0}, "what": "one cell of amorphous Ta₀.₉Ca₀.₁O₂.₃₅", "formula": "Ca3Ta26O68", "method": "Quenched from the melt with the learned potential PET-MAD, which also gave the vibrations, and relaxed with its cell in r²SCAN (our DFT code). The gap with vibrations is from one snapshot, so its difference from the gap at rest is noisy. A gap is at Γ. It passes over one filled level for every 20 anions, and up to as many empty ones that are spread over fewer than ten atoms. The optical permittivity is from r²SCAN in VASP.", "check_against_measurements": {"summary": "This method failed its check, against internal photoemission from one group on 12 channels and photoemission from seven groups on silicon. Between channels, a change in the insulator's conduction edge over the channel's valence edge was 0.68 eV off (root mean square), where 0.5 was allowed and predicting no change gives 0.70. A change of insulator was 0.69 eV off for electrons, against 0.64, and 0.87 for holes, against 0.92. Without silica, both were about twice as far off as predicting no change. Against internal photoemission, the conduction edges of insulators other than silica lay 0.5 eV too low on silicon, on average, and 0.5 eV too high on germanium. Barriers for holes were 0.7 eV too high on average, and Al₂O₃'s and HfO₂'s on silicon 0.9 to 2.3 eV too high. Nine of the alloy channels weren't compared, SiGe among them. The channel's gap, which the barrier for electrons subtracts, is unchecked, as are the density, the permittivity and the bonds.", "properties": {}}, "caveats": ["By our own rule, a cell is partly crystallised if its cations' strongest Bragg peak is over half a perfect crystal's. Glassy ones have 0.15 to 0.4 of it, and some lie between.", "The hybrid's gaps of these glasses can miss those of real films by about 2 eV either way. Silica's is 9.9 eV against a measured 8.9 (Afanas'ev and Stesmans, 2000)."], "quench_ps": 13.8, "partly_crystallised": false, "density_g_cm3": 6.003, "optical_permittivity_zz": 3.44, "gap_ev": {"r2scan": 3.977, "hse06": 5.059, "dielectric_dependent_pbe0": 6.21, "dielectric_dependent_pbe0_with_vibrations": 6.111}, "cations": {"Ca": {"anions_around": 6.333, "median_bond_angstrom": 2.377}, "Ta": {"anions_around": 5.462, "median_bond_angstrom": 1.945}}, "largest_force_left_ev_angstrom": 0.056, "structure_from_learned_potential": {"lattice_angstrom": [[11.715, 0.0, 0.0], [0.0, 11.715, 0.0], [0.0, 0.0, 11.715]], "sites_fractional": [["O", 0.4653, 0.9362, 0.9016], ["Ta", 0.2949, 0.1991, 0.8599], ["O", 0.2134, 0.4676, 0.5374], ["O", 0.374, 0.4416, 0.356], ["Ta", 0.303, 0.6148, 0.5499], ["O", 0.6173, 0.6584, 0.0286], ["O", 0.3155, 0.1985, 0.518], ["Ta", 0.5143, 0.6546, 0.1536], ["O", 0.4036, 0.7237, 0.4822], ["O", 0.3465, 0.1093, 0.9806], ["Ta", 0.9244, 0.1697, 0.0803], ["O", 0.596, 0.4183, 0.4812], ["O", 0.4159, 0.9181, 0.6116], ["O", 0.2547, 0.6946, 0.6693], ["O", 0.3244, 0.5111, 0.8698], ["Ta", 0.4143, 0.4174, 0.7703], ["Ta", 0.5862, 0.688, 0.865], ["Ta", 0.8211, 0.8367, 0.4801], ["O", 0.6484, 0.0714, 0.2516], ["Ta", 0.9984, 0.2244, 0.7843], ["O", 0.7827, 0.8177, 0.1333], ["O", 0.4427, 0.5249, 0.0783], ["O", 0.8734, 0.0195, 0.0622], ["Ca", 0.1987, 0.4628, 0.2852], ["O", 0.0348, 0.3717, 0.8361], ["O", 0.6473, 0.9632, 0.0507], ["O", 0.9862, 0.5704, 0.554], ["O", 0.4495, 0.0435, 0.4233], ["O", 0.8577, 0.9624, 0.8419], ["O", 0.2045, 0.5083, 0.0835], ["O", 0.6385, 0.3756, 0.2193], ["O", 0.9348, 0.7862, 0.972], ["Ta", 0.6117, 0.5151, 0.6427], ["O", 0.5666, 0.1834, 0.0447], ["O", 0.3422, 0.1012, 0.7345], ["O", 0.7787, 0.9035, 0.34], ["O", 0.5639, 0.8042, 0.2318], ["O", 0.063, 0.26, 0.6134], ["O", 0.4334, 0.2924, 0.8668], ["O", 0.6572, 0.8634, 0.5225], ["Ta", 0.3171, 0.6048, 0.0059], ["Ta", 0.4889, 0.0323, 0.0171], ["Ca", 0.6938, 0.2651, 0.5889], ["O", 0.0501, 0.1016, 0.4366], ["O", 0.4997, 0.2376, 0.2928], ["O", 0.7965, 0.2268, 0.1497], ["O", 0.8651, 0.2156, 0.683], ["O", 0.1967, 0.7088, 0.9333], ["Ta", 0.0993, 0.4121, 0.9873], ["Ta", 0.6346, 0.2195, 0.1835], ["O", 0.1925, 0.6516, 0.4231], ["O", 0.0224, 0.5587, 0.9697], ["O", 0.2428, 0.0306, 0.3286], ["O", 0.8696, 0.7933, 0.6497], ["O", 0.042, 0.131, 0.1889], ["O", 0.4339, 0.0056, 0.1687], ["O", 0.1427, 0.3006, 0.3949], ["Ta", 0.8525, 0.6162, 0.6446], ["Ta", 0.9343, 0.1371, 0.5441], ["O", 0.2235, 0.3183, 0.9557], ["O", 0.5527, 0.5724, 0.2857], ["O", 0.0201, 0.5548, 0.3006], ["Ca", 0.3342, 0.8287, 0.7948], ["O", 0.1378, 0.1589, 0.8354], ["O", 0.5564, 0.3648, 0.6908], ["O", 0.0657, 0.8354, 0.7826], ["O", 0.5591, 0.1313, 0.6154], ["Ta", 0.9478, 0.9219, 0.7226], ["O", 0.8766, 0.9796, 0.56], ["O", 0.5446, 0.5361, 0.8057], ["O", 0.0114, 0.324, 0.0813], ["O", 0.7105, 0.6335, 0.7388], ["O", 0.9714, 0.7975, 0.4157], ["O", 0.4174, 0.5186, 0.6248], ["Ta", 0.5233, 0.7933, 0.5706], ["O", 0.5224, 0.7677, 0.7289], ["Ta", 0.0382, 0.6969, 0.8914], ["O", 0.4318, 0.7029, 0.913], ["Ta", 0.0338, 0.6467, 0.4212], ["O", 0.9569, 0.6264, 0.769], ["O", 0.2834, 0.3291, 0.7082], ["O", 0.5891, 0.6429, 0.5502], ["O", 0.7003, 0.8067, 0.888], ["Ta", 0.8012, 0.8839, 0.9856], ["Ta", 0.6773, 0.9107, 0.2146], ["Ta", 0.3892, 0.1024, 0.2911], ["Ta", 0.1416, 0.1542, 0.3118], ["O", 0.0178, 0.0625, 0.6924], ["Ta", 0.5268, 0.4195, 0.3399], ["O", 0.77, 0.4704, 0.6201], ["O", 0.8228, 0.197, 0.4592], ["O", 0.9166, 0.1897, 0.9192], ["O", 0.3658, 0.7146, 0.1292], ["Ta", 0.4192, 0.0806, 0.5894], ["O", 0.2794, 0.2196, 0.2434], ["Ta", 0.2038, 0.3116, 0.5542], ["O", 0.8011, 0.6767, 0.4933]]}, "structure_after_r2scan": {"lattice_angstrom": [[11.523, 0.177, -0.225], [0.177, 12.03, -0.443], [-0.225, -0.443, 11.824]], "sites_fractional": [["O", 0.4348, 0.9321, 0.9103], ["Ta", 0.3144, 0.2187, 0.8529], ["O", 0.2207, 0.4534, 0.5204], ["O", 0.376, 0.4586, 0.3252], ["Ta", 0.2748, 0.6129, 0.5619], ["O", 0.6366, 0.6514, 0.0257], ["O", 0.3179, 0.2029, 0.5193], ["Ta", 0.5278, 0.6568, 0.1477], ["O", 0.3687, 0.7272, 0.5164], ["O", 0.3609, 0.1367, 0.9739], ["Ta", 0.9355, 0.1725, 0.0759], ["O", 0.5922, 0.4237, 0.4693], ["O", 0.4419, 0.9356, 0.5872], ["O", 0.2199, 0.6744, 0.6908], ["O", 0.3273, 0.5249, 0.8692], ["Ta", 0.4172, 0.4299, 0.7664], ["Ta", 0.5851, 0.6878, 0.8742], ["Ta", 0.8131, 0.8256, 0.4836], ["O", 0.6633, 0.0849, 0.2431], ["Ta", 0.0066, 0.2188, 0.782], ["O", 0.7993, 0.8489, 0.1406], ["O", 0.4574, 0.5256, 0.0691], ["O", 0.8733, 0.031, 0.0502], ["Ca", 0.1862, 0.4333, 0.2984], ["O", 0.0228, 0.3667, 0.8428], ["O", 0.6451, 0.9649, 0.0442], ["O", 0.9797, 0.5442, 0.5583], ["O", 0.4727, 0.0774, 0.4153], ["O", 0.8496, 0.9501, 0.8383], ["O", 0.207, 0.51, 0.0915], ["O", 0.64, 0.3809, 0.2066], ["O", 0.9311, 0.7879, 0.9777], ["Ta", 0.6009, 0.5221, 0.6318], ["O", 0.5792, 0.1796, 0.0356], ["O", 0.373, 0.1266, 0.7268], ["O", 0.746, 0.902, 0.36], ["O", 0.568, 0.8129, 0.2074], ["O", 0.0663, 0.2417, 0.6161], ["O", 0.4468, 0.3159, 0.8634], ["O", 0.659, 0.8346, 0.5455], ["Ta", 0.3151, 0.5974, 0.0209], ["Ta", 0.487, 0.0349, 0.0135], ["Ca", 0.7031, 0.2749, 0.5835], ["O", 0.0537, 0.0818, 0.4363], ["O", 0.5038, 0.2527, 0.2773], ["O", 0.8077, 0.2376, 0.1445], ["O", 0.8686, 0.2065, 0.681], ["O", 0.1954, 0.7054, 0.95], ["Ta", 0.0962, 0.4146, 0.9904], ["Ta", 0.6443, 0.2247, 0.1742], ["O", 0.1528, 0.6446, 0.4464], ["O", 0.0225, 0.5613, 0.9721], ["O", 0.261, 0.037, 0.3227], ["O", 0.8843, 0.7821, 0.6423], ["O", 0.049, 0.1254, 0.1862], ["O", 0.4351, 0.0232, 0.1618], ["O", 0.1212, 0.2858, 0.4055], ["Ta", 0.8504, 0.6084, 0.6424], ["Ta", 0.9377, 0.1163, 0.5467], ["O", 0.2293, 0.3355, 0.9473], ["O", 0.5665, 0.5845, 0.2789], ["O", 0.001, 0.5242, 0.3041], ["Ca", 0.3058, 0.8022, 0.8253], ["O", 0.1597, 0.1689, 0.8171], ["O", 0.5511, 0.374, 0.6747], ["O", 0.0671, 0.8321, 0.8021], ["O", 0.5866, 0.1355, 0.6173], ["Ta", 0.9513, 0.9125, 0.7274], ["O", 0.8806, 0.9634, 0.5608], ["O", 0.5507, 0.5412, 0.8021], ["O", 0.0248, 0.3232, 0.0834], ["O", 0.7019, 0.6419, 0.7237], ["O", 0.9458, 0.777, 0.3957], ["O", 0.4079, 0.5283, 0.6288], ["Ta", 0.5112, 0.7858, 0.5858], ["O", 0.4984, 0.7653, 0.7377], ["Ta", 0.0349, 0.6939, 0.8998], ["O", 0.4383, 0.7069, 0.9338], ["Ta", 0.9919, 0.6234, 0.423], ["O", 0.9518, 0.6252, 0.7733], ["O", 0.2802, 0.3429, 0.7095], ["O", 0.5705, 0.6367, 0.5358], ["O", 0.6944, 0.8072, 0.8906], ["Ta", 0.7986, 0.8934, 0.9847], ["Ta", 0.6784, 0.9224, 0.2166], ["Ta", 0.3969, 0.1246, 0.2877], ["Ta", 0.1394, 0.1427, 0.3212], ["O", 0.0183, 0.0489, 0.7021], ["Ta", 0.5311, 0.4352, 0.3233], ["O", 0.7639, 0.469, 0.6171], ["O", 0.8255, 0.1755, 0.4613], ["O", 0.9398, 0.178, 0.9165], ["O", 0.3681, 0.706, 0.141], ["Ta", 0.444, 0.0918, 0.5827], ["O", 0.27, 0.229, 0.2618], ["Ta", 0.2009, 0.3074, 0.5587], ["O", 0.8108, 0.6584, 0.4861]]}, "run_times": ["r²SCAN and HSE06 on the channel's crystal in our DFT code (8 atoms): 227 s on 16 vCPUs (AMD EPYC).", "melt, quench and vibrations of the glass with PET-MAD, 6 runs (97 atoms): 1,862 to 2,019 s each on 4 vCPUs (AMD EPYC).", "r²SCAN relaxation of the glass in our DFT code, 6 runs (97 atoms): 222 to 972 s each on 16 vCPUs (Intel Xeon).", "levels of the glass in our DFT code, once with HSE06 and twice with dielectric-dependent PBE0, 6 runs (97 atoms): 283 to 725 s each on 16 vCPUs (Intel Xeon).", "melt and quench of the insulator on the channel with PET-MAD, 10 runs (224 atoms): 659 to 1,259 s each on 16 vCPUs (AMD EPYC, Intel Xeon).", "r²SCAN relaxation of the stack in our DFT code, 10 runs (224 atoms): 256 to 827 s each on 16 vCPUs (AMD EPYC, Intel Xeon)."]}